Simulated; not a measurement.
{"material": "amorphous SiO₂/largely crystalline HfO₂ with an oxide layer of 50% Ta and 50% V", "family": "dipole layers between amorphous silica and largely crystalline hafnia", "design": {"dopant": "Ta", "codopant": "V", "share": 50}, "added_cations_1e14_per_cm2": {"Ta": 3.63, "V": 3.63}, "method": "Learned potentials made this structure. NEP89 quenched the two films, and PET-MAD relaxed them, and then, with every mass set to 25 u, melted the middle of the stack at 5000 K, held it at 3200 K for 4.5 ps, cooled it to 1400 K in 9 ps and then to 100 K, and relaxed it. r²SCAN at 500 eV (PAW, Γ point, dipole correction) then relaxed it for up to 12 steps, towards 0.12 eV/Å. Atoms tagged 0 stayed where the potentials put them, and those tagged 2 moved as one body. The undoped stacks' and crystalline oxides' values were calculated beforehand in the DFT code, with the same PAW files. A threshold shift is the vacuum step of a blank, which is the same stack with a layer of HfO₂, less this stack's.", "check_against_measurements": "This method missed its check: for six elements, differences between mean shifts were 0.32 V off, where 0.25 was allowed and predicting no change gives 0.44. That supports a large change's direction, and not its size. The other quantities are unchecked. No measured shift was compared for V.", "limits": "There is no silicon channel, gate metal or fixed charge, and the layer was put at the interface by hand. The potentials have no explicit long-range electrostatics. PET-MAD's energies favour large dipoles more than r²SCAN's do, so it probably exaggerates differences between layers. The slab's free faces can set its gap. The melt's height is fixed by an assumed volume for each oxide, which the added thickness mostly repeats.", "note": "This is one small glass. Its step scatters from glass to glass by 0.6 to 1.2 V, depending on the layer, so only the mean of many is a prediction. A state's shares are as the DFT code divides it among the atoms, and another division would give other shares.", "zero_of_the_shifts": "The blank only adds HfO₂ to HfO₂, which should shift nothing, yet its vacuum step lies 0.26 ± 0.05 V from that of the stack with no layer, for an unknown cause. So the zero of these shifts is unsure by about that much, and those from the blank were mostly more negative than the measured ones.", "threshold_shift_of_all_cells_V": {"mean": -0.324, "standard_error": 0.056, "cells": 124, "mean_from_the_stack_with_no_layer": -0.07}, "r2SCAN": {"vacuum_step_hafnia_less_silica_eV": -1.025, "slab_gap_eV": 2.349, "highest_filled_state_shares": {"O": 0.97, "Si": 0.0, "Hf": 0.03, "Ta": 0.0, "V": 0.0}, "lowest_empty_state_shares": {"O": 0.28, "Si": 0.01, "Hf": 0.01, "Ta": 0.03, "V": 0.67}, "threshold_shift_V": -0.752, "largest_force_left_eV_per_angstrom": 0.096, "dopants": {"Ta": {"effective_coordination_number": 4.96, "oxygen_bond_angstrom": 1.932, "share_of_its_oxygens_on_Si": 0.37, "share_of_its_oxygens_on_Hf": 0.42}, "V": {"effective_coordination_number": 3.71, "oxygen_bond_angstrom": 1.705, "share_of_its_oxygens_on_Si": 0.19, "share_of_its_oxygens_on_Hf": 0.56}}, "Si_O_Si_bridges": 39, "oxygens_on_one_Si": 18, "O_O_bonds": 0}, "structure_from_the_learned_potentials": {"cell_angstrom": [10.5, 10.5, 30.0], "elements": "O O Si O Si Si Si O O O O Si O O O O O O O Si O Si O Si O Si Si O O Si O Si O O O O O Si O O Si O Si Si O O Si O O O O Si Si O O O Si O Si O O O O O O O O Si O Si Si O O O O O Hf O O Hf Hf Hf O O Hf O O O O O Hf O O Hf Hf Hf Hf O O O O O Hf O Hf O O O Hf O O O O O O O Hf Hf Hf Hf Hf O Hf Hf O O O O O O Hf O O Hf O O O Hf O O Hf O O O Ta V O O Ta O O Ta O O O O O V O O O Ta V O O O O O O O V O", "tags": "1010111001001001011010101001001001000011101110100000010011100111011000101121211111112112222112121211112112212112222211111121211111112111122111111111111111111111111111111111", "positions_angstrom": [[3.507, 1.339, 9.893], [4.858, 1.587, 7.515], [5.097, 7.0, 9.35], [4.294, 5.002, 6.593], [0.73, 4.943, 11.058], [3.68, 4.899, 11.058], [3.346, 5.573, 13.967], [9.667, 4.363, 5.998], [8.791, 8.791, 8.141], [9.178, 0.853, 12.395], [9.619, 6.216, 7.661], [8.195, 3.984, 6.618], [4.505, 6.239, 10.65], [8.882, 0.385, 5.046], [7.023, 5.058, 6.262], [10.199, 4.731, 9.835], [2.601, 3.229, 5.782], [9.43, 9.44, 16.808], [8.603, 2.977, 10.898], [2.325, 1.642, 5.882], [0.111, 4.34, 16.916], [7.65, 1.052, 5.892], [6.152, 2.718, 12.329], [9.894, 7.629, 8.397], [2.747, 1.631, 15.357], [5.708, 5.776, 6.85], [1.197, 8.036, 6.122], [7.66, 7.868, 15.876], [0.794, 8.129, 7.719], [0.125, 5.529, 6.567], [5.971, 8.297, 9.786], [8.999, 10.402, 8.147], [2.305, 1.253, 7.486], [3.668, 7.03, 13.345], [0.942, 1.291, 5.14], [7.701, 0.554, 7.444], [5.988, 5.991, 8.438], [3.509, 1.893, 8.392], [5.844, 0.439, 10.688], [7.583, 9.335, 11.577], [3.397, 8.399, 12.578], [0.524, 9.231, 5.269], [6.059, 9.349, 11.011], [7.231, 1.699, 16.917], [0.436, 6.284, 11.968], [8.339, 3.732, 8.215], [8.97, 7.888, 16.85], [3.242, 3.494, 8.402], [4.696, 9.592, 6.958], [5.389, 7.23, 6.188], [7.774, 2.646, 5.839], [4.857, 0.524, 6.257], [4.173, 8.086, 6.866], [7.604, 5.121, 10.501], [3.883, 7.493, 8.36], [3.593, 0.827, 5.273], [8.692, 4.126, 9.749], [6.738, 5.608, 13.127], [0.554, 7.809, 11.348], [1.544, 5.079, 7.227], [6.196, 0.616, 5.359], [0.671, 3.602, 11.988], [2.205, 5.06, 10.42], [10.358, 7.53, 9.918], [0.556, 6.672, 5.501], [9.173, 0.154, 9.784], [4.803, 8.941, 11.965], [10.387, 0.167, 5.626], [2.803, 8.039, 6.005], [2.924, 4.26, 6.997], [9.015, 10.113, 11.35], [10.269, 0.291, 7.237], [4.974, 2.749, 21.678], [8.481, 0.99, 22.137], [6.065, 4.5, 23.13], [2.721, 4.204, 16.879], [1.79, 6.246, 24.107], [2.447, 6.337, 22.188], [2.744, 4.538, 20.427], [4.77, 4.2, 17.054], [1.358, 2.724, 16.401], [3.392, 8.198, 18.298], [4.28, 10.135, 17.614], [8.48, 7.902, 22.154], [9.476, 0.997, 23.885], [4.956, 6.256, 21.672], [2.117, 2.099, 18.401], [6.064, 0.999, 23.137], [8.262, 2.747, 24.231], [3.12, 7.998, 24.068], [6.953, 6.252, 22.512], [0.632, 0.996, 20.895], [9.983, 6.181, 19.751], [1.791, 9.743, 24.11], [4.057, 8.021, 22.218], [6.954, 2.748, 22.512], [1.414, 2.758, 20.353], [8.26, 6.242, 24.227], [0.227, 1.202, 17.167], [5.035, 4.986, 18.848], [9.972, 9.752, 19.518], [0.583, 7.938, 20.952], [9.477, 4.498, 23.872], [8.284, 5.219, 15.533], [6.5, 6.249, 18.678], [3.116, 0.996, 24.058], [0.039, 2.74, 23.168], [3.145, 8.205, 20.306], [6.954, 9.75, 22.515], [8.455, 4.583, 22.158], [9.976, 2.732, 19.471], [8.259, 9.744, 24.238], [0.038, 6.245, 23.171], [0.038, 9.743, 23.18], [6.063, 7.999, 23.139], [0.751, 4.493, 24.944], [3.995, 4.488, 22.132], [4.099, 0.996, 22.28], [6.003, 9.183, 16.577], [8.966, 4.358, 20.189], [1.538, 6.025, 16.603], [1.824, 9.611, 18.385], [9.476, 7.998, 23.88], [9.051, 8.063, 20.198], [3.118, 4.499, 24.056], [2.532, 9.784, 22.256], [2.947, 7.388, 16.584], [5.02, 9.754, 21.726], [4.648, 2.272, 18.483], [7.634, 2.784, 20.594], [6.353, 6.43, 14.92], [8.24, 7.647, 18.3], [0.75, 0.998, 24.954], [8.804, 0.99, 20.041], [3.306, 0.722, 20.229], [5.364, 8.178, 15.097], [6.091, 2.818, 16.606], [1.789, 2.745, 24.105], [0.749, 7.992, 24.952], [7.446, 6.239, 20.465], [1.422, 9.707, 20.466], [1.917, 5.525, 14.691], [7.65, 9.688, 20.57], [2.505, 2.638, 22.192], [7.361, 4.116, 12.156], [0.544, 10.071, 17.06], [6.142, 5.711, 16.75], [8.542, 2.58, 16.36], [10.108, 2.424, 12.988], [6.826, 0.376, 16.061], [8.106, 4.726, 18.244], [1.351, 6.089, 20.471], [1.336, 9.902, 15.674], [3.468, 4.627, 12.649], [3.77, 1.382, 12.814], [1.946, 6.481, 18.704], [1.204, 0.978, 13.063], [2.56, 0.661, 13.924], [4.545, 3.617, 10.598], [3.027, 9.508, 13.72], [10.163, 9.057, 11.872], [4.736, 1.839, 11.317], [8.849, 4.242, 16.713], [7.667, 1.179, 18.382], [10.283, 7.02, 16.573], [4.575, 5.197, 14.989], [0.419, 4.417, 21.018], [5.455, 7.95, 18.222], [2.135, 8.243, 11.535], [0.265, 2.662, 14.705], [3.585, 1.076, 18.563], [8.675, 3.598, 13.401]]}, "structure_after_r2SCAN": {"cell_angstrom": [10.5, 10.5, 30.0], "elements": "O O Si O Si Si Si O O O O Si O O O O O O O Si O Si O Si O Si Si O O Si O Si O O O O O Si O O Si O Si Si O O Si O O O O Si Si O O O Si O Si O O O O O O O O Si O Si Si O O O O O Hf O O Hf Hf Hf O O Hf O O O O O Hf O O Hf Hf Hf Hf O O O O O Hf O Hf O O O Hf O O O O O O O Hf Hf Hf Hf Hf O Hf Hf O O O O O O Hf O O Hf O O O Hf O O Hf O O O Ta V O O Ta O O Ta O O O O O V O O O Ta V O O O O O O O V O", "tags": "1010111001001001011010101001001001000011101110100000010011100111011000101121211111112112222112121211112112212112222211111121211111112111122111111111111111111111111111111111", "positions_angstrom": [[3.503, 1.37, 9.903], [4.858, 1.587, 7.515], [5.088, 6.989, 9.348], [4.294, 5.002, 6.593], [0.759, 4.95, 11.032], [3.68, 4.884, 11.031], [3.122, 5.548, 13.901], [9.667, 4.363, 5.998], [8.791, 8.791, 8.141], [9.091, 0.835, 12.378], [9.619, 6.216, 7.661], [8.195, 3.984, 6.618], [4.498, 6.234, 10.648], [8.882, 0.385, 5.046], [7.023, 5.058, 6.262], [10.213, 4.748, 9.815], [2.601, 3.229, 5.782], [9.187, 9.363, 16.718], [8.66, 2.97, 10.901], [2.325, 1.642, 5.882], [-0.178, 4.248, 16.775], [7.65, 1.052, 5.892], [6.22, 2.63, 12.306], [9.894, 7.629, 8.397], [2.55, 1.659, 15.254], [5.708, 5.776, 6.85], [1.197, 8.036, 6.122], [7.393, 7.815, 15.798], [0.794, 8.129, 7.719], [0.125, 5.529, 6.567], [5.951, 8.282, 9.794], [8.999, 10.402, 8.147], [2.305, 1.253, 7.486], [3.45, 7.012, 13.29], [0.942, 1.291, 5.14], [7.701, 0.554, 7.444], [5.988, 5.991, 8.438], [3.509, 1.893, 8.392], [5.812, 0.396, 10.669], [7.541, 9.3, 11.585], [3.313, 8.416, 12.554], [0.524, 9.231, 5.269], [6.016, 9.32, 11.027], [6.901, 1.636, 16.806], [0.482, 6.298, 11.937], [8.339, 3.732, 8.215], [8.7, 7.821, 16.772], [3.242, 3.494, 8.402], [4.696, 9.592, 6.958], [5.389, 7.23, 6.188], [7.774, 2.646, 5.839], [4.857, 0.524, 6.257], [4.173, 8.086, 6.866], [7.614, 5.111, 10.463], [3.883, 7.493, 8.36], [3.593, 0.827, 5.273], [8.723, 4.119, 9.746], [6.498, 5.563, 13.066], [0.537, 7.826, 11.33], [1.544, 5.079, 7.227], [6.196, 0.616, 5.359], [0.681, 3.623, 11.967], [2.221, 5.048, 10.357], [10.328, 7.534, 9.915], [0.556, 6.672, 5.501], [9.15, 0.139, 9.789], [4.763, 8.906, 11.99], [10.387, 0.167, 5.626], [2.803, 8.039, 6.005], [2.924, 4.26, 6.997], [8.965, 10.082, 11.347], [10.269, 0.291, 7.237], [4.664, 2.67, 21.587], [8.155, 0.912, 22.043], [5.744, 4.421, 23.036], [2.43, 4.162, 16.806], [1.47, 6.168, 24.013], [2.137, 6.254, 22.092], [2.429, 4.46, 20.314], [4.476, 4.162, 16.974], [1.091, 2.652, 16.33], [3.076, 8.15, 18.198], [3.997, 10.08, 17.542], [8.158, 7.833, 22.063], [9.155, 0.919, 23.791], [4.646, 6.179, 21.57], [1.856, 2.026, 18.292], [5.743, 0.921, 23.044], [7.941, 2.669, 24.138], [2.799, 7.919, 23.975], [6.632, 6.174, 22.418], [0.361, 0.93, 20.837], [9.693, 6.101, 19.65], [1.47, 9.665, 24.017], [3.738, 7.947, 22.129], [6.633, 2.67, 22.419], [1.112, 2.686, 20.267], [7.939, 6.163, 24.134], [-0.098, 1.179, 17.105], [4.735, 4.931, 18.774], [9.665, 9.695, 19.46], [0.275, 7.862, 20.868], [9.157, 4.42, 23.778], [7.989, 5.191, 15.452], [6.188, 6.198, 18.612], [2.795, 0.917, 23.964], [-0.282, 2.661, 23.075], [2.834, 8.135, 20.204], [6.633, 9.671, 22.422], [8.134, 4.503, 22.067], [9.68, 2.653, 19.395], [7.938, 9.665, 24.144], [-0.283, 6.167, 23.078], [-0.283, 9.665, 23.086], [5.742, 7.921, 23.045], [0.43, 4.414, 24.851], [3.683, 4.407, 22.046], [3.784, 0.917, 22.198], [5.738, 9.125, 16.516], [8.674, 4.284, 20.106], [1.26, 5.966, 16.5], [1.513, 9.561, 18.278], [9.155, 7.919, 23.787], [8.759, 7.99, 20.119], [2.797, 4.421, 23.963], [2.224, 9.69, 22.169], [2.637, 7.349, 16.471], [4.705, 9.676, 21.633], [4.407, 2.183, 18.508], [7.325, 2.71, 20.497], [6.105, 6.379, 14.876], [7.95, 7.594, 18.215], [0.43, 0.919, 24.86], [8.46, 0.916, 19.944], [2.991, 0.639, 20.154], [5.092, 8.117, 15.054], [5.724, 2.724, 16.528], [1.469, 2.666, 24.011], [0.428, 7.914, 24.858], [7.159, 6.169, 20.378], [1.114, 9.642, 20.381], [1.678, 5.457, 14.584], [7.325, 9.613, 20.468], [2.204, 2.584, 22.106], [7.282, 4.152, 12.117], [0.273, 10.059, 16.946], [5.884, 5.64, 16.696], [8.183, 2.548, 16.238], [9.983, 2.46, 12.85], [6.527, 0.316, 15.937], [7.831, 4.652, 18.149], [1.059, 6.009, 20.368], [1.08, 9.96, 15.561], [3.376, 4.6, 12.603], [3.789, 1.375, 12.809], [1.649, 6.417, 18.597], [1.181, 1.064, 12.872], [2.469, 0.711, 13.812], [4.622, 3.636, 10.613], [2.898, 9.532, 13.676], [10.113, 9.036, 11.883], [4.76, 1.827, 11.315], [8.557, 4.19, 16.617], [7.345, 1.108, 18.267], [9.988, 6.923, 16.495], [4.317, 5.172, 14.957], [0.112, 4.347, 20.952], [5.136, 7.877, 18.138], [2.101, 8.317, 11.449], [0.03, 2.533, 14.607], [3.323, 1.012, 18.5], [8.648, 3.761, 13.323]]}, "run_times": ["melt and quench of 2 cells with the learned potential PET-MAD, 64 runs (172 atoms): 1,992 to 7,139 s each on 4 vCPUs (AMD EPYC, Intel Xeon).", "r²SCAN relaxation, 128 runs (172 atoms): 123 to 1,000 s each on 16 vCPUs (AMD EPYC, Intel Xeon).", "HSE06 single point, 4 runs (172 atoms): 624 to 1,039 s each on 16 vCPUs (AMD EPYC, Intel Xeon)."]}